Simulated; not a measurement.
{"formula": "Mg3Au2Zn2P4", "space_group": "P-3m1", "property": "relaxed structure and formation energy", "method": {"name": "r²SCAN", "program": "our DFT code", "known_error": "On compounds other than oxides and halides in our tests, it missed measured formation enthalpies by 0.06 eV per atom and volumes by 1.6% on average. Its competing phases and elements may have used any of our builds. Put on one zero, their energies agreed within 0.13 meV per atom in nine of ten, but about one magnetic run in fifty ended in another state."}, "notes": ["The values with spin–orbit coupling rest on a further run, with no atom moved. All the others leave it out. In our tests on six compounds, our DFT code and VASP differed by 0.01 eV per atom on average in the coupling's effect on the formation energy.", "The hull is built from a list of measured and predicted phases of these elements, in the same method. Most of those were relaxed by a learned potential and then loosely by DFT, which in a few left the potential's cell as it was.", "In our tests the cohesive energies of 22 transition metals missed by 0.4 eV per atom on average, and a compound carries its elements' errors in proportion.", "The states at the Fermi level are averaged over about 0.1 eV.", "A label such as Mg1 counts that element's sites, in the structure's order.", "Our list of phases has no other structure of this formula, so none was compared."], "structure": {"cell": {"a": 4.095, "c": 13.714}, "sites": [["Mg", "1a", 0, 0, 0], ["Mg", "2c", 0, 0, 0.2689], ["Au", "2d", "1/3", "2/3", 0.1274], ["Zn", "2d", "1/3", "2/3", 0.564], ["P", "2d", "1/3", "2/3", 0.3828], ["P", "2d", "1/3", "2/3", 0.8587]], "relaxed_in": "r²SCAN", "before_relaxation": {"source": "a guess, made by putting other elements into a structure that a learned potential had relaxed, and scaling its cell", "space_group": "P-3m1", "cell": {"a": 4, "c": 14.113}, "sites": [["Mg", "1a", 0, 0, 0], ["Mg", "2c", 0, 0, 0.2749], ["Au", "2d", "1/3", "2/3", 0.1363], ["Zn", "2d", "1/3", "2/3", 0.5619], ["P", "2d", "1/3", "2/3", 0.3932], ["P", "2d", "1/3", "2/3", 0.8602]]}}, "values": {"formation_energy_eV_per_atom": -0.37, "energy_above_hull_meV_per_atom": 151, "cohesive_energy_eV_per_atom": 2.96, "band_gap_eV": 0.0, "states_at_fermi_level_per_eV_per_atom": 0.11, "unenhanced_sommerfeld_coefficient_mJ_per_K2_per_mol_of_atoms": 0.25, "density_g_per_cm3": 6.02, "volume_Å3_per_atom": 18.1, "magnetic_order": "none", "formation_energy_with_spin_orbit_eV_per_atom": -0.381, "band_gap_with_spin_orbit_eV": 0.0, "states_at_fermi_level_with_spin_orbit_per_eV_per_atom": 0.1, "dimensions_of_bonding": 3, "is_polar": false, "nearest_neighbours_Å": {"Au–P": 2.37, "Zn–P": 2.47, "Mg–P": 2.83, "Mg–Au": 2.94}, "neighbours": {"Mg1": "6 Au at 2.94 Å and 6 P at 3.06 Å [MgP₆ octahedron, angles 84 to 96°]", "Mg2": "6 P (3 at 2.83 and 3 at 2.94 Å) and 3 Au at 3.06 Å [MgP₆ octahedron]", "Au": "3 P at 2.37 Å and 6 Mg (3 at 2.94 and 3 at 3.06 Å) [AuP₃ trigonal plane]", "Zn": "4 P (3 at 2.47 and 1 at 2.49 Å) and 3 Zn at 2.94 Å [ZnP₄ tetrahedron]", "P1": "4 Zn (3 at 2.47 and 1 at 2.49 Å) and 3 Mg at 2.83 Å", "P2": "3 Au at 2.37 Å and 6 Mg (3 at 2.94 and 3 at 3.06 Å)"}, "shortest_distances_of_other_pairs_Å": {"Mg–Zn": 3.29, "Mg–Mg": 3.69}, "lowest_mixture_of_other_formulas": [{"formula": "Mg3P2", "space_group": "Ia-3", "share_of_atoms": 0.265, "formation_energy_eV_per_atom": -0.824, "structure_is_from": "the Materials Project"}, {"formula": "MgZn2P2", "space_group": "P-3m1", "share_of_atoms": 0.265, "formation_energy_eV_per_atom": -0.487, "structure_is_by_analogy": true}, {"formula": "MgAu3", "space_group": "Cmcm", "share_of_atoms": 0.242, "formation_energy_eV_per_atom": -0.408, "structure_is_from": "the Materials Project"}, {"formula": "ZnP2", "space_group": "P4_32_12", "share_of_atoms": 0.227, "formation_energy_eV_per_atom": -0.331, "structure_is_from": "the Materials Project"}], "energy_above_that_mixture_meV_per_atom": 151}, "notes_on_the_results": {"notes": ["DFT reaches this structure both by itself and after a learned potential has taken the relaxation's first steps. No distortion of lower symmetry was looked for, except any that an order of spins or orbitals brings, so the crystal may be unstable against one.", "Through its 6 P, Mg1 shares faces with 2 Mg, edges with 6 Mg and 6 Au, and corners with 12 Mg (Mg–P–Mg 133°) and 6 Au. Through its 6 P, Mg2 shares a face with 1 Mg, edges with 6 Mg, 3 Au and 3 Zn, and corners with 6 Mg (Mg–P–Mg 133°), 3 Au and 6 Zn. Through its 3 P, Au shares edges with 6 Mg, and corners with 6 Mg and 6 Au (Au–P–Au 119°). Through its 4 P, Zn shares edges with 3 Mg and 3 Zn, and corners with 6 Mg and 6 Zn (Zn–P–Zn 112°).", "The formation energy is relative to hcp Mg, fcc Au, hcp Zn and black P (measured enthalpies usually start from red P or else from white P, which lies higher).", "No lower state came from starting with parallel spins.", "It has no gap, as the valence and conduction bands overlap, by at least 0.60 eV.", "With spin–orbit coupling it has no gap, as the valence and conduction bands overlap by at least 0.52 eV. Without it there is none, as they overlap by at least 0.60 eV. The two overlaps come from different k-points, so a change in them needn't all be the coupling's."]}, "run_times": {"relaxation_and_ground_state": ["The learned potential PET-MAD, first guess at the structure, which DFT may not use (11 atoms): 14 s on 4 vCPUs (Intel Xeon).", "Our DFT code, r²SCAN single point, 6 runs (11 atoms): from 7 s (225 k-points, light settings) to 19 s (576 k-points) on 4 vCPUs, summing to 73 s.", "Our DFT code, r²SCAN relaxation (11 atoms, 225 k-points, 5 steps): 11 s on 16 vCPUs (AMD EPYC).", "Our DFT code, r²SCAN relaxation (11 atoms, 98 k-points, 5 steps): 13 s on 4 vCPUs (Intel Xeon).", "Our DFT code, r²SCAN single point with band energies, 2 runs (11 atoms, 225 k-points): 9 s (bands at 509 k-points) and 10 s (bands at 155 k-points) on 16 vCPUs (AMD EPYC).", "Our DFT code, r²SCAN single point with band energies, 2 runs (11 atoms, 225 k-points): 18 s (bands at 45 k-points) and 22 s (bands at 51 k-points) on 4 vCPUs (AMD EPYC).", "Our DFT code, r²SCAN single point with density of states (11 atoms, 144 k-points, 1,152-point k-mesh for the density of states): 10 s on 16 vCPUs (AMD EPYC).", "Our DFT code, r²SCAN+SOC single point with density of states (11 atoms, 144 k-points, 1,152-point k-mesh for the density of states): 26 s on 16 vCPUs (AMD EPYC).", "Our DFT code, r²SCAN+SOC single point with band energies (11 atoms, 144 k-points, bands at 10 k-points): 9 s on 16 vCPUs (AMD EPYC).", "Together these used 29 vCPU-minutes."]}}